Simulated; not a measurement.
{"material": "amorphous Ta₀.₈Zr₀.₂O₂.₄ on GaN", "family": "amorphous insulators on GaN and silicon carbide", "design": {"channel": "GaN", "host": "Ta", "guest": "Zr", "share": 0.2, "nitrogen": 0}, "what": "one cell of amorphous Ta₀.₈Zr₀.₂O₂.₄", "formula": "Ta24Zr6O72", "method": "Quenched from the melt with the learned potential PET-MAD, which also gave the vibrations, and relaxed with its cell in r²SCAN (our DFT code). The gap with vibrations is from one snapshot, so its difference from the gap at rest is noisy. A gap is at Γ. It passes over one filled level for every 20 anions, and up to as many empty ones that are spread over fewer than ten atoms. The optical permittivity is from r²SCAN in VASP.", "check_against_measurements": {"summary": "Barriers for holes were compared with 18 photoemission values from three groups, mostly of simple oxides on GaN. A change of insulator within one group's values was 0.63 eV off, against 1.03 eV for predicting no change, but among the metal oxides alone it was hardly better than predicting no change. Barriers for electrons failed the same check (1.6 eV off, no better than no change), and oxynitrides, the interface's own dipole and the other properties are unchecked.", "properties": {"barrier for holes": {"bar": "missed, with an error in a change of 0.63 eV, where 0.5 was allowed and predicting no change gives 1.03", "least_change_taken_as_resolved": "0.65 eV"}}, "failed": {"barrier for electrons": "an error in a change of 1.63 eV, against a bar of 0.50 and 1.60 for predicting no change"}}, "known_limit": "Against 12 measured cases on GaN and SiC, ten of this method's conduction edges were within about 0.8 eV, as often high as low. MgO's was about 3 eV too low, and that of an oxide of Al and Ti 1.5 eV too high. So a change in the barrier for electrons between insulators was no better than predicting none.", "caveats": ["By our own rule, a cell is partly crystallised if its cations' strongest Bragg peak is over half a perfect crystal's. Glassy ones have 0.15 to 0.4 of it, and some lie between.", "The hybrid's gaps of these glasses can miss those of real films by about 2 eV either way. Silica's is 9.9 eV against a measured 8.9 (Afanas'ev and Stesmans, 2000), and MgO's barriers on GaN are 2.3 eV for holes and 0.1 for electrons, against a measured 1.2 and 2.8 (Supardan and colleagues, 2019)."], "quench_ps": 13.8, "partly_crystallised": false, "density_g_cm3": 6.505, "optical_permittivity_zz": 3.984, "gap_ev": {"r2scan": 4.021, "hse06": 5.082, "dielectric_dependent_pbe0": 5.86, "dielectric_dependent_pbe0_with_vibrations": 5.238}, "cations": {"Ta": {"anions_around": 5.667, "median_bond_angstrom": 1.954}, "Zr": {"anions_around": 6.167, "median_bond_angstrom": 2.077}}, "largest_force_left_ev_angstrom": 0.032, "structure_from_learned_potential": {"lattice_angstrom": [[11.737, 0.0, 0.0], [0.0, 11.737, 0.0], [0.0, 0.0, 11.737]], "sites_fractional": [["O", 0.2658, 0.3547, 0.91], ["Ta", 0.7819, 0.5369, 0.1193], ["Ta", 0.3228, 0.0368, 0.8956], ["Ta", 0.4575, 0.6582, 0.0589], ["O", 0.8206, 0.6033, 0.5048], ["O", 0.9904, 0.4642, 0.596], ["O", 0.5298, 0.2245, 0.2349], ["Ta", 0.9509, 0.6272, 0.6206], ["Ta", 0.329, 0.423, 0.4659], ["O", 0.1538, 0.42, 0.1437], ["O", 0.3865, 0.3804, 0.1145], ["O", 0.3162, 0.1594, 0.7976], ["Ta", 0.0691, 0.9575, 0.3695], ["Zr", 0.4179, 0.6103, 0.7835], ["O", 0.7035, 0.2872, 0.8291], ["O", 0.9748, 0.3145, 0.3338], ["O", 0.2197, 0.1079, 0.0186], ["O", 0.8056, 0.1864, 0.1851], ["Ta", 0.994, 0.3462, 0.6999], ["O", 0.8141, 0.001, 0.5948], ["Zr", 0.5375, 0.8784, 0.744], ["Ta", 0.8613, 0.9211, 0.9665], ["O", 0.1031, 0.874, 0.7041], ["O", 0.4733, 0.323, 0.7696], ["O", 0.4006, 0.0158, 0.244], ["O", 0.3094, 0.6122, 0.1043], ["O", 0.7008, 0.3944, 0.1569], ["O", 0.7789, 0.7917, 0.9389], ["O", 0.916, 0.9589, 0.8131], ["Ta", 0.7013, 0.6542, 0.8446], ["O", 0.9025, 0.2224, 0.6562], ["O", 0.2791, 0.7085, 0.8201], ["Zr", 0.4389, 0.7034, 0.4862], ["O", 0.0244, 0.6868, 0.5009], ["O", 0.433, 0.0341, 0.0082], ["O", 0.0163, 0.5787, 0.3052], ["O", 0.6857, 0.0404, 0.3853], ["Ta", 0.5055, 0.0928, 0.1493], ["O", 0.5901, 0.6354, 0.4647], ["O", 0.5872, 0.9287, 0.5896], ["O", 0.383, 0.9301, 0.7943], ["O", 0.5475, 0.4351, 0.5675], ["Ta", 0.6624, 0.1488, 0.8984], ["O", 0.6306, 0.0071, 0.1751], ["O", 0.6357, 0.2206, 0.6237], ["O", 0.8297, 0.9283, 0.1363], ["Ta", 0.0666, 0.4352, 0.275], ["O", 0.519, 0.7197, 0.9069], ["O", 0.6916, 0.5843, 0.9948], ["Ta", 0.1488, 0.7938, 0.8307], ["O", 0.7908, 0.2356, 0.4109], ["O", 0.3192, 0.4844, 0.7336], ["Zr", 0.5222, 0.3952, 0.2086], ["O", 0.7107, 0.4298, 0.3635], ["O", 0.4492, 0.7414, 0.6553], ["O", 0.0245, 0.7459, 0.922], ["O", 0.576, 0.1914, 0.019], ["O", 0.5419, 0.5669, 0.1569], ["O", 0.8886, 0.7832, 0.646], ["Ta", 0.1455, 0.9919, 0.0935], ["O", 0.782, 0.0644, 0.9608], ["O", 0.2261, 0.9213, 0.3729], ["O", 0.7938, 0.6405, 0.2357], ["O", 0.1415, 0.5408, 0.95], ["O", 0.0094, 0.9538, 0.0256], ["Ta", 0.9448, 0.9261, 0.6572], ["Ta", 0.2733, 0.463, 0.0314], ["Ta", 0.643, 0.9014, 0.4452], ["O", 0.5957, 0.0359, 0.8121], ["O", 0.2298, 0.8688, 0.1517], ["O", 0.2027, 0.9172, 0.9234], ["Ta", 0.682, 0.5052, 0.4992], ["O", 0.6006, 0.5391, 0.7736], ["O", 0.0344, 0.9796, 0.5252], ["Ta", 0.3066, 0.3245, 0.7549], ["O", 0.91, 0.5709, 0.025], ["Ta", 0.6141, 0.362, 0.7036], ["O", 0.3348, 0.7245, 0.3517], ["O", 0.912, 0.03, 0.3387], ["Ta", 0.8168, 0.3207, 0.2771], ["O", 0.4067, 0.5361, 0.9415], ["O", 0.8441, 0.6056, 0.7883], ["Ta", 0.3471, 0.8589, 0.2664], ["O", 0.7679, 0.8138, 0.4068], ["O", 0.9047, 0.4313, 0.185], ["O", 0.1031, 0.0528, 0.234], ["O", 0.3415, 0.5675, 0.5234], ["O", 0.6707, 0.7737, 0.7455], ["O", 0.4435, 0.7954, 0.1435], ["Zr", 0.9012, 0.6984, 0.3648], ["O", 0.1412, 0.2985, 0.7102], ["O", 0.0062, 0.825, 0.3158], ["O", 0.4429, 0.4155, 0.3572], ["Ta", 0.7895, 0.0372, 0.2426], ["Zr", 0.7759, 0.1613, 0.5572], ["Ta", 0.0013, 0.578, 0.8954], ["O", 0.7527, 0.4264, 0.6252], ["O", 0.0622, 0.6378, 0.7415], ["O", 0.3251, 0.3141, 0.5787], ["O", 0.1901, 0.4173, 0.3847], ["O", 0.968, 0.4193, 0.837], ["O", 0.5054, 0.8507, 0.3822]]}, "structure_after_r2scan": {"lattice_angstrom": [[10.904, -0.258, -0.197], [-0.258, 12.26, -0.188], [-0.197, -0.188, 11.55]], "sites_fractional": [["O", 0.2807, 0.3527, 0.8965], ["Ta", 0.7558, 0.5441, 0.1277], ["Ta", 0.3404, 0.0247, 0.8838], ["Ta", 0.4857, 0.6518, 0.0466], ["O", 0.8276, 0.5936, 0.508], ["O", 0.0025, 0.4827, 0.5979], ["O", 0.4842, 0.2291, 0.236], ["Ta", 0.9626, 0.6392, 0.6263], ["Ta", 0.3363, 0.4261, 0.5103], ["O", 0.1631, 0.4288, 0.1558], ["O", 0.3876, 0.382, 0.1125], ["O", 0.2809, 0.1384, 0.7959], ["Ta", 0.0876, 0.9715, 0.3868], ["Zr", 0.4125, 0.5899, 0.756], ["O", 0.7032, 0.2381, 0.8054], ["O", 0.9716, 0.3401, 0.3451], ["O", 0.2899, 0.0997, 0.0389], ["O", 0.8418, 0.2045, 0.162], ["Ta", 0.962, 0.3657, 0.6871], ["O", 0.7901, 0.9794, 0.5779], ["Zr", 0.5152, 0.863, 0.7548], ["Ta", 0.8677, 0.9468, 0.9758], ["O", 0.0973, 0.8635, 0.7232], ["O", 0.4743, 0.2749, 0.7467], ["O", 0.3737, 0.9976, 0.2086], ["O", 0.3288, 0.6017, 0.097], ["O", 0.6907, 0.3884, 0.1506], ["O", 0.8144, 0.8052, 0.9614], ["O", 0.9125, 0.9766, 0.814], ["Ta", 0.7037, 0.6917, 0.849], ["O", 0.8953, 0.2292, 0.6179], ["O", 0.2919, 0.6838, 0.846], ["Zr", 0.4447, 0.7188, 0.4979], ["O", 0.047, 0.699, 0.5106], ["O", 0.4855, 0.0092, 0.9782], ["O", 0.0435, 0.6026, 0.3028], ["O", 0.6864, 0.0235, 0.3772], ["Ta", 0.4706, 0.1108, 0.1333], ["O", 0.586, 0.6227, 0.4785], ["O", 0.5559, 0.8659, 0.582], ["O", 0.3314, 0.8976, 0.7835], ["O", 0.5388, 0.4134, 0.5766], ["Ta", 0.6136, 0.1306, 0.8874], ["O", 0.624, 0.0636, 0.1726], ["O", 0.6408, 0.1848, 0.5676], ["O", 0.8357, 0.965, 0.1441], ["Ta", 0.0773, 0.4576, 0.2859], ["O", 0.5241, 0.7431, 0.9031], ["O", 0.6668, 0.621, 0.9986], ["Ta", 0.1794, 0.7888, 0.8433], ["O", 0.7533, 0.2184, 0.3616], ["O", 0.3265, 0.4465, 0.6996], ["Zr", 0.5144, 0.395, 0.2315], ["O", 0.6979, 0.4269, 0.3685], ["O", 0.4208, 0.7376, 0.6728], ["O", 0.0616, 0.7358, 0.9469], ["O", 0.5366, 0.2069, 0.0028], ["O", 0.5668, 0.5586, 0.1639], ["O", 0.8833, 0.7843, 0.6355], ["Ta", 0.1866, 0.9867, 0.1147], ["O", 0.7392, 0.0491, 0.947], ["O", 0.244, 0.9224, 0.3953], ["O", 0.797, 0.6456, 0.2407], ["O", 0.1304, 0.5176, 0.9534], ["O", 0.0319, 0.9826, 0.0313], ["Ta", 0.9483, 0.9227, 0.6659], ["Ta", 0.2802, 0.4619, 0.0222], ["Ta", 0.6662, 0.8971, 0.4604], ["O", 0.5149, 0.0411, 0.777], ["O", 0.2098, 0.8462, 0.1703], ["O", 0.2278, 0.9138, 0.9554], ["Ta", 0.6776, 0.5001, 0.5091], ["O", 0.6023, 0.5942, 0.7505], ["O", 0.0396, 0.9951, 0.5468], ["Ta", 0.2905, 0.2916, 0.7442], ["O", 0.8827, 0.5742, 0.0181], ["Ta", 0.6219, 0.2981, 0.6685], ["O", 0.3255, 0.7184, 0.3586], ["O", 0.9169, 0.0683, 0.3664], ["Ta", 0.8167, 0.3282, 0.2621], ["O", 0.4267, 0.5326, 0.9282], ["O", 0.8502, 0.6334, 0.7869], ["Ta", 0.3602, 0.8377, 0.2672], ["O", 0.7694, 0.7967, 0.4127], ["O", 0.9001, 0.4569, 0.1938], ["O", 0.1234, 0.053, 0.249], ["O", 0.3616, 0.5788, 0.5555], ["O", 0.6897, 0.8216, 0.7711], ["O", 0.4554, 0.7785, 0.1442], ["Zr", 0.9212, 0.7049, 0.3689], ["O", 0.1133, 0.3062, 0.7164], ["O", 0.0009, 0.8487, 0.3314], ["O", 0.4322, 0.4247, 0.3771], ["Ta", 0.7892, 0.0758, 0.2416], ["Zr", 0.8088, 0.1316, 0.504], ["Ta", 0.9944, 0.5869, 0.9015], ["O", 0.759, 0.4086, 0.6328], ["O", 0.0803, 0.6461, 0.7524], ["O", 0.3022, 0.2856, 0.5693], ["O", 0.1919, 0.4426, 0.4153], ["O", 0.938, 0.4385, 0.8258], ["O", 0.5141, 0.8498, 0.3703]]}, "run_times": ["r²SCAN and HSE06 on the channel's crystal in our DFT code (4 atoms): 11 s on 16 vCPUs (Intel Xeon).", "melt, quench and vibrations of the glass with PET-MAD, 6 runs (102 atoms): 1,715 to 2,335 s each on 4 vCPUs (AMD EPYC).", "r²SCAN relaxation of the glass in our DFT code, 6 runs (102 atoms): 155 to 706 s each on 16 vCPUs (AMD EPYC, Intel Xeon).", "levels of the glass in our DFT code, once with HSE06 and twice with dielectric-dependent PBE0, 6 runs (102 atoms): 249 to 494 s each on 16 vCPUs (AMD EPYC, Intel Xeon).", "melt and quench of the insulator on the channel with PET-MAD, 10 runs (279 atoms): 646 to 1,707 s each on 16 vCPUs (AMD EPYC, Intel Xeon).", "r²SCAN relaxation of the stack in our DFT code, 10 runs (369 atoms): 388 to 2,560 s each on 16 vCPUs (AMD EPYC, Intel Xeon)."]}